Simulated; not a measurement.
{"formula": "Ba3Pt2Ag3", "space_group": "Cmcm", "property": "electric field gradients and quadrupole couplings", "method": {"name": "r²SCAN", "program": "dft", "known_error": "These runs use's own PAW data, which differ from the ground state's."}, "notes": ["The gradients are for atoms at rest. Vzz is the tensor's principal value of largest size. A coupling is the size of eQVzz/h, for the isotope's tabulated quadrupole moment Q (Stone, IAEA, INDC(NDS)-0833, 2021). A site's number counts its element's sites in the structure's order.", "Spin–orbit coupling is left out, which can move the gradients at and beside Pt. In our tests it moved some heavy elements' by next to nothing, and Bi's in Bi₂Se₃ by over half.", "We haven't compared a gradient at Pt with measurement, so the known error doesn't cover it."], "caution": "Some of these results are doubtful; see the notes after them.", "values": {"sites": {"Ba1": {"Vzz_1e21_V_per_m2": -6.41, "asymmetry": 0.69, "isotope": "137Ba", "quadrupole_coupling_size_MHz": 36.6, "highest_NQR_line_MHz": 19.7}, "Ba2": {"Vzz_1e21_V_per_m2": -6.42, "asymmetry": 0.55, "isotope": "137Ba", "quadrupole_coupling_size_MHz": 36.6, "highest_NQR_line_MHz": 19.2}, "Pt": {"Vzz_1e21_V_per_m2": 21.4, "asymmetry": 0.28, "Vzz_axis": "at 90° to its shortest bond (to Ag)"}, "Ag1": {"Vzz_1e21_V_per_m2": -9.8, "asymmetry": 0.68}, "Ag2": {"Vzz_1e21_V_per_m2": 14.0, "asymmetry": 0.25}}}, "structure": {"cell": {"a": 4.628, "b": 11.869, "c": 17.187}, "sites": [["Ba", "4c", 0, 0.0927, 0.25], ["Ba", "8f", 0, 0.3642, 0.0865], ["Pt", "8f", 0, 0.3372, 0.6181], ["Ag", "4c", 0, 0.7995, 0.25], ["Ag", "8f", 0, 0.0807, 0.056]], "relaxed_in": "r²SCAN", "starting_structure": "a calculated one from the Alexandria database"}, "ground_state": {"method": "r²SCAN", "program": "dft", "energy_above_hull_meV_per_atom": 52, "magnetic_order": "none"}, "notes_on_the_results": {"notes": ["By Löwdin's projections in the DFT code, Pt's d orbitals hold 9.29 electrons, and dxy + dx²−y² − (dxz + dyz)/2 − dz² is −0.02, with z along the axis of Vzz. These counts move charge from anions to cations, so they compare only between sites with like neighbours, and to about 0.03 electron. A positive imbalance makes Vzz more positive, but uneven p orbitals, which aren't counted, often outweigh it.", "The gradient at Pt is what is left of large parts that cancel.", "At Ba1, Ba2, Ag1 and Ag2, a coarser mesh of k-points may change the gradient by up to a quarter, or by 0.04 × 10²¹ V/m² where it is small."]}, "run_times": {"this_property": ["r²SCAN single point with electric field gradients (16 atoms, 480 k-points): 5.0 min on 4 vCPUs (Intel Xeon).", "r²SCAN single point with electric field gradients on a coarser k-mesh as a check (16 atoms, 216 k-points): 86 s on 4 vCPUs (Intel Xeon).", "r²SCAN single point (16 atoms, 216 k-points): 43 s on 16 vCPUs (Intel Xeon).", "Together these used 37 vCPU-minutes."]}}